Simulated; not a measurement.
{"formula": "Sc2IrSi", "space_group": "Amm2", "property": "relaxed structure and formation energy", "method": {"name": "r²SCAN", "program": "dft", "known_error": "On alloys and other crystals with few anions or none in our tests, it missed measured formation enthalpies by 0.05 eV per atom and volumes by 1.5% on average. Its competing phases and elements may have used any of our builds. Put on one zero, their energies agreed within 0.13 meV per atom in nine of ten, but about one magnetic run in fifty ended in another state."}, "notes": ["DFT took every step of the relaxation. No distortion of lower symmetry was looked for, except any that an order of spins or orbitals brings, so the crystal may be unstable against one.", "The values with spin–orbit coupling rest on a further run, with no atom moved. All the others leave it out.", "The hull is built from a list of measured and predicted phases of these elements, in the same method. Most of those were relaxed by a learned potential and then loosely by DFT, which in a few left the potential's cell as it was.", "In our tests the cohesive energies of 22 transition metals missed by 0.4 eV per atom on average, and a compound carries its elements' errors in proportion.", "The states at the Fermi level are averaged over about 0.1 eV.", "A label such as Sc1 counts that element's sites, in the structure's order.", "The formation energy is relative to hcp Sc (ferromagnetic in r²SCAN, unlike the real metal; the moments lower that metal by about 40 meV per Sc atom), fcc Ir and diamond Si.", "Our list of phases has no other structure of this formula, so none was compared."], "caution": "Some of these results are doubtful; see the notes after them.", "structure": {"cell": {"a": 3.755, "b": 3.92, "c": 10.072}, "sites": [["Sc", "2a", 0, 0, 0], ["Sc", "2b", 0.5, 0, 0.2857], ["Ir", "2a", 0, 0, 0.7242], ["Si", "2b", 0.5, 0, 0.5724]], "relaxed_in": "r²SCAN", "before_relaxation": {"source": "a guess, made by putting other elements into a known structure and scaling its cell", "space_group": "Amm2", "cell": {"a": 3.731, "b": 3.949, "c": 9.968}, "sites": [["Sc", "2a", 0, 0, 0], ["Sc", "2b", 0.5, 0, 0.2836], ["Ir", "2a", 0, 0, 0.7175], ["Si", "2b", 0.5, 0, 0.5762]]}}, "values": {"formation_energy_eV_per_atom": -0.922, "energy_above_hull_meV_per_atom": 109, "cohesive_energy_eV_per_atom": 5.88, "band_gap_eV": 0.0, "states_at_fermi_level_per_eV_per_atom": 0.6, "unenhanced_sommerfeld_coefficient_mJ_per_K2_per_mol_of_atoms": 1.41, "density_g_per_cm3": 6.95, "volume_Å3_per_atom": 18.53, "magnetic_order": "none", "formation_energy_with_spin_orbit_eV_per_atom": -0.916, "band_gap_with_spin_orbit_eV": 0.0, "states_at_fermi_level_with_spin_orbit_per_eV_per_atom": 0.62, "dimensions_of_bonding": 3, "is_polar": true, "nearest_neighbours_Å": {"Ir–Si": 2.42, "Sc–Ir": 2.78}, "neighbours": {"Sc1": "3 Ir (1 at 2.78 and 2 at 2.99 Å), 4 Si at 2.81 Å and 6 Sc (2 at 3.44 and 4 at 3.47 Å)", "Sc2": "4 Ir at 2.78 Å, 3 Si (1 at 2.89 and 2 at 2.91 Å) and 6 Sc (2 at 3.44 and 4 at 3.47 Å)", "Ir": "2 Si at 2.42 Å (102° apart) and 7 Sc (5 at 2.78 and 2 at 2.99 Å)", "Si": "2 Ir at 2.42 Å (102° apart) and 7 Sc (4 at 2.81, 1 at 2.89 and 2 at 2.91 Å)"}, "shortest_distances_of_other_pairs_Å": {"Ir–Ir": 3.76, "Si–Si": 3.76}, "lowest_mixture_of_other_formulas": [{"formula": "Sc5Si3", "space_group": "P6_3/mcm", "share_of_atoms": 0.4, "formation_energy_eV_per_atom": -0.81, "structure_is_from": "the Materials Project"}, {"formula": "ScIr", "space_group": "Pm-3m", "share_of_atoms": 0.3, "formation_energy_eV_per_atom": -1.122, "structure_is_from": "the Materials Project"}, {"formula": "ScIrSi", "space_group": "Pnma", "share_of_atoms": 0.3, "formation_energy_eV_per_atom": -1.234, "structure_is_from": "the Materials Project"}], "energy_above_that_mixture_meV_per_atom": 109}, "notes_on_the_results": {"notes": ["Started from a learned potential's guess instead, DFT relaxes the crystal into another form, which isn't clearly lower.", "No lower state came from starting with parallel or opposed spins."]}, "run_times": {"relaxation_and_ground_state": ["The learned potential PET-MAD, first guess at the structure, which DFT may not use (4 atoms): 16 s on 4 vCPUs (AMD EPYC).", "r²SCAN single point, 21 runs: from 7 s (4 atoms, 480 k-points, spin-polarised, light settings) to 30 s (8 atoms, 240 k-points, spin-polarised, light settings) on 4 vCPUs (AMD EPYC), summing to 4.9 min.", "r²SCAN single point (8 atoms, 270 k-points, spin-polarised, light settings): 12 s on 16 vCPUs (AMD EPYC).", "r²SCAN relaxation, 3 runs (4 atoms): from 10 s (200 k-points, 4 steps) to 20 s (480 k-points, 6 steps) on 4 vCPUs (AMD EPYC), summing to 50 s.", "r²SCAN relaxation, 2 runs (4 atoms, 7 steps): 14 s (3,000 k-points) and 26 s (2,880 k-points) on 16 vCPUs (AMD EPYC).", "r²SCAN single point with band energies (4 atoms, 576 k-points, bands at 491 k-points): 23 s on 4 vCPUs (AMD EPYC).", "r²SCAN single point with density of states (4 atoms, 2,048 k-points): 24 s on 4 vCPUs (AMD EPYC).", "r²SCAN+SOC single point with density of states (4 atoms, 2,048 k-points): 24 s on 16 vCPUs (AMD EPYC).", "Together these used 48 vCPU-minutes."]}}